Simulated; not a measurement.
{"formula": "Ca5Mg4Rh4", "space_group": "I4/m", "property": "orbital make-up of the electronic states", "method": {"name": "r²SCAN, with Löwdin's projections of the states", "program": "our DFT code", "known_error": "In our tests on 61 crystals, our DFT code and VASP agreed within 0.05 eV on a centre and 1 point on a share nine times in ten, but another choice of orbitals often changes a share by 10 to 60% of itself, and typically moves a centre by 0.1 eV, or by 0.3 for an early metal's d and 0.7 for a metal's p."}, "notes": ["Our DFT code projects the states on free atoms' orbitals, made orthogonal by Löwdin's method, and our own script averages over energy, so counts and shares are approximate.", "A shell's centre is the mean energy of the middle 80% of its filled states, over all its element's atoms, and its marks are the means around their 10% and 90% points. Its count includes its share of the bonds, so a formally empty shell has one too.", "Energies are from the Fermi level, and states are counted down to −12 eV. A shell may have gaps between its marks, so its centre is a mean and needn't be a level. Weight in a distant band can pull a mark far out, and the centre too.", "Densities of states are of both spins, and are converged to about 5%, except beside narrow peaks and in dips. Those at the Fermi level are averaged over about 0.1 eV, so beside a steep edge they take in its tail.", "The empty d shell of Ca is projected on for the shares, and not for the counts.", "The d shell of Ca is wide enough to take in part of the neighbours' states, so its weight at the Fermi level can be too high."], "caution": "Some of these results are doubtful; see the notes after them.", "values": {"filled_shells": {"Rh 4d": {"electrons_per_atom": 9.1, "centre_eV": -1.7, "lower_mark_eV": -2.4, "upper_mark_eV": -1.1}}, "states_at_the_fermi_level_per_eV_per_atom": 0.38, "mean_states_per_eV_per_atom_in_ranges_from_the_fermi_level": {"−1.5 to 0 eV": 0.91, "−0.3 to 0 eV": 0.42, "0 to 0.3 eV": 0.37, "0 to 1.5 eV": 0.49}, "shares_at_the_fermi_level_percent": {"Ca 3d": 28, "Rh 4d": 23, "the rest": 49}, "states_at_the_fermi_level_per_eV_per_atom_of_its_element": {"Ca 3d": 0.28, "Rh 4d": 0.28}}, "structure": {"cell": {"a": 11.67, "c": 4.235}, "sites": [["Ca", "2a", 0, 0, 0], ["Ca", "8h", 0.2931, 0.3676, 0], ["Mg", "8h", 0.1109, 0.5806, 0], ["Rh", "8h", 0.0533, 0.2533, 0]], "relaxed_in": "r²SCAN", "starting_structure": "a calculated one from the Alexandria database"}, "ground_state": {"method": "r²SCAN", "program": "our DFT code", "energy_above_hull_meV_per_atom": 39, "magnetic_order": "none"}, "notes_on_the_results": {"notes": ["Within 1.5 eV of the Fermi level the density of states, per eV and atom and averaged over about 0.1 eV, is highest (3.27) at −1.45 eV. It stays above half of that from −2.23 to −1.23 eV, which reaches beyond those 1.5 eV. Within 1.5 eV of the Fermi level it is lowest (0.36) at +0.30 eV.", "The rest of the states lies in shells that aren't named, such as most elements' outer s, or in no orbital, as between the atoms. At the Fermi level it is so large that the named shells are a poor description. Most metals' empty p shells aren't projected on, so their neighbours' counts and shares take in part of that weight."]}, "run_times": {"this_property": ["Our DFT code, r²SCAN single point with density of states, 2 runs (13 atoms, 9×9×9 k-mesh, 17×17×17 k-mesh for the density of states): 97 s to 2.0 min each on 16 vCPUs (AMD EPYC).", "Of these, the runs added for the analysis of the shells (methods run: r²SCAN) used 26 vCPU-minutes.", "Of these, the runs added for the analysis of the Fermi level (methods run: r²SCAN) used 31 vCPU-minutes.", "A calculation may also rest on runs that weren't added for it."]}}